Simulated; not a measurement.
{"formula": "AgIn2SbTe2", "space_group": "Cmc2_1", "property": "point defect", "of": {"defect": "Mg on In's site"}, "method": {"name": "r²SCAN+rVV10 supercell at one k-point, searched from several starting structures in PBEsol, corrected for its size, and set against HSE06's band edges", "program": "VASP 6.6.1, with our DFT code for the band edges and the permittivity, and pydefect 0.10.1 for the correction", "known_error": "Twenty-four acceptors' levels were 0.26 eV from measured ones on average, and mostly too deep; formation energies were 0.5 eV off for Schottky and Frenkel pairs, nearly all in halides, and a like calculation of neutral oxygen vacancies was 0.8 eV off."}, "notes": ["Charges from +1 to −1 were calculated, in a supercell of 48 atoms whose images lie 10.9 Å apart. There, at one mean-value k-point, away from Γ, VASP relaxed eight defect structures with PBEsol, and then, with r²SCAN+rVV10, the best at each charge that the defect held. A relaxation stops, often at its first step in the second functional, once it is predicted to gain under 4 meV more in the first or 8 meV in the second, and that gain is counted. One that runs out of steps may have up to 50 meV left. The size correction (after Kumagai and Oba) uses a static permittivity of 13.1 to 16.0 by axis, from our DFT code's perturbation theory with r²SCAN. That functional gives this crystal a direct gap of only 0.37 eV, so the permittivity is a rough one, from a coarse k-mesh that avoids the points of high symmetry.", "Only the nearest neighbours are listed, so longer bonds may be left out.", "The remaining notes are on the crystal's structure and ground state.", "r²SCAN+rVV10 puts Cu's and Ag's filled d levels too high, so such a compound's gap is typically 0.6 to 1.1 eV too narrow, and can close."], "caution": "Some of these results are doubtful; see the notes after them.", "structure": {"cell": {"a": 13.727, "b": 7.895, "c": 7.571}, "sites": [["Ag", "4a", 0, 0.1789, 0], ["In", "8b", 0.154, 0.3202, 0.4859], ["Sb", "4a", 0, 0.1376, 0.3532], ["Te", "8b", 0.168, 0.3369, 0.8666]], "relaxed_in": "r²SCAN+rVV10", "starting_structure": "a calculated one from the Alexandria database"}, "values": {"host_band_gap_eV": 0.47, "stable_charges": [0, -1], "transition_levels": [{"charges": "0/-1", "above_valence_band_eV": 0.07, "below_conduction_band_eV": 0.4, "kind": "shallow acceptor"}], "formation_energy_with_fermi_level_at_valence_band_top_eV": {"0": 0.63, "-1": 0.7}, "formation_energy_with_fermi_level_in_mid_gap_eV": 0.46, "growth_for_these_energies": {"favours_the_defect": "most", "chemical_potentials_from_elements_at_0_K_eV": {"Mg": -1.58, "In": -0.4}, "in_equilibrium_with": ["the phases into which the crystal would decompose, in its place", "solid InTe (structure by analogy)", "solid MgTe from the Materials Project"]}}, "ground_state": {"method": "r²SCAN+rVV10", "program": "our DFT code", "energy_above_hull_meV_per_atom": 85, "magnetic_order": "none"}, "notes_on_the_results": {"notes": ["Aligned by the mean electrostatic potential, HSE06's valence-band top lies 0.17 eV below r²SCAN+rVV10's, and its conduction-band bottom 0.07 eV above r²SCAN+rVV10's, whose gap is 0.23 eV with the supercell's settings. These values leave out spin–orbit coupling, which narrows the ground state's gap by 0.08 eV. Unless it is said below, a deep level stays put while those edges move, so its depth changes by that edge's shift.", "The level (0/−1) is shallow: no deeper state of its hole was found by a search that began in PBEsol, and a hydrogen-like model with a calculated band mass of 1 free-electron masses binds it by roughly 0.068 eV.", "At a charge of −1, it has 1 Sb at 2.73 Å and 3 Te at 2.79 to 2.85 Å, where In had 1 Sb at 2.75 Å and 3 Te at 2.86 to 2.89 Å.", "These energies put the crystal 85 meV per atom above its competing phases of other formulas, so it is taken as level with them, which narrows the chemical potentials' range or fixes them.", "With the Fermi level at the valence-band top, the formation energy is 1.19 eV at a charge of +1. By these runs that charge is never stable, and in a larger cell the defect may not keep it.", "No growth is in equilibrium with so unstable a crystal. Its own atoms' chemical potentials are on average 0.08 eV higher than those that are used, and one element's may be many times that, which would shift the formation energies, but not the levels."]}, "run_times": {"this_property": ["Our DFT code, r²SCAN single point, 2 runs (12 atoms): 17 s (3×3×3 k-mesh) and 32 s (96 k-points) on 4 vCPUs (AMD EPYC).", "Our DFT code, r²SCAN single point with band energies (12 atoms, 72 k-points, bands at 76 k-points): 24 s on 16 vCPUs (AMD EPYC).", "Our DFT code, r²SCAN single point with band energies, 5 runs (12 atoms, 72 k-points): from 34 s (bands at 7 k-points) to 37 s (bands at 10 k-points) on 4 vCPUs (AMD EPYC), summing to 2.9 min.", "Our DFT code, HSE06 single point with band energies, 2 runs (12 atoms, 36 k-points): 3.8 min (bands at 4 k-points) and 5.8 min (bands at 3 k-points) on 16 vCPUs (Intel Xeon).", "Our DFT code, HSE06 single point (12 atoms, 36 k-points): 4.2 min on 16 vCPUs (Intel Xeon).", "Our DFT code, r²SCAN single point with band energies (12 atoms, 60 k-points, bands at 4 k-points): 22 s on 4 vCPUs (Intel Xeon).", "Our DFT code, r²SCAN DFPT permittivity and Born charges with their ground state (12 atoms, 3×3×3 k-mesh): 3.1 min on 16 vCPUs (AMD EPYC).", "Our DFT code, r²SCAN DFPT Γ-point phonons with their ground state (12 atoms, 3×3×3 k-mesh): 54 min on 16 vCPUs (Intel Xeon).", "pydefect, finite-size charge corrections, 8 runs: 2 to 4 s each on 4 vCPUs (Intel Xeon), summing to 23 s.", "Its runs, timed or not, include those on the perfect crystal, and any on an element, but not those behind its hull of competing phases."]}}